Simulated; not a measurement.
{"formula": "TaFeP", "space_group": "Pnma", "property": "Seebeck coefficient against doping and temperature", "of": {"carriers": "electrons"}, "method": {"name": "Boltzmann equation at a constant relaxation time, on HSE06's bands with spin–orbit coupling, as our own script fitted them to its levels and r²SCAN's", "program": "The DFT code and BoltzTraP2 26.3.1", "known_error": "In our tests on five undoped semimetals at 300 K, it had the wrong sign in two, and missed the measured coefficients by 8 to 79 μV/K, while it gave another, Fe₂VAl, a false gap of about 1 eV. In later tests with the DFT code on ScAs and WSi₂, whose bands overlap by over 1 eV, it had the right signs, and missed their small coefficients by up to 7 μV/K. Our only test on a doped crystal whose bands overlap by over 0.1 eV in r²SCAN was Cu₃SbSe₄, which is really a semiconductor, and there it missed measured coefficients by up to 370 μV/K."}, "notes": ["BoltzTraP2 interpolated the bands from 774 k-points that symmetry leaves distinct, and misses further points near the edges by about 3 meV.", "Each mass is that of one parabolic band with as many electrons and the same conductivity or Seebeck coefficient. Those are of the electrons alone, and count the undoped crystal's own among them.", "The values without an axis are for grains of all orientations side by side.", "While one sign of carrier conducts, the coefficient depends on how the relaxation time changes with energy, and not on its length. The second set of values has scattering in proportion to the density of states, which in doped crystals missed measurements by more, nearly always falling short, and sometimes had the wrong sign. Among undoped semimetals it had the measured sign in CoSi, NbP, NbAs, TaAs and ScAs, but on r²SCAN's bands not in Fe₂VAl.", "Doping only moves the Fermi level in the static crystal's bands, which is crude at 10²¹ per cm³. Phonon drag and polarons are left out, and whether the crystal can be so doped or so heated isn't calculated."], "caution": "Some of these results are doubtful; see the notes after them.", "values": {"net_doping_per_cm3": [1e+18, 1e+19, 1e+20, 1e+21], "seebeck_coefficient_microvolt_per_K": {"300 K": [-4, -4, -4, -4], "600 K": [-7, -7, -7, -8], "900 K": [-8, -8, -8, -10]}, "seebeck_coefficient_with_scattering_by_density_of_states_microvolt_per_K": {"300 K": [-2, -2, -2, -3], "600 K": [-6, -6, -6, -5], "900 K": [-10, -10, -9, -7]}, "seebeck_coefficient_by_axis_microvolt_per_K": {"a": {"300 K": [4, 4, 4, 4], "600 K": [5, 5, 5, 6], "900 K": [5, 5, 5, 4]}, "b": {"300 K": [-14, -14, -14, -12], "600 K": [-25, -25, -25, -23], "900 K": [-29, -29, -29, -29]}, "c": {"300 K": [5, 5, 5, 4], "600 K": [9, 9, 9, 9], "900 K": [13, 13, 13, 13]}}, "conductivity_over_relaxation_time_1e18_per_ohm_m_s": {"300 K": [92, 92, 92, 95], "600 K": [92, 92, 92, 96], "900 K": [93, 93, 93, 96]}, "conductivity_over_relaxation_time_by_axis_1e18_per_ohm_m_s": {"a": {"300 K": [59, 59, 59, 57], "600 K": [59, 59, 59, 57], "900 K": [59, 59, 59, 58]}, "b": {"300 K": [130, 130, 130, 140], "600 K": [130, 130, 130, 140], "900 K": [130, 130, 130, 140]}, "c": {"300 K": [90, 90, 90, 86], "600 K": [90, 90, 90, 87], "900 K": [91, 91, 90, 87]}}, "undoped_seebeck_coefficient_microvolt_per_K": {"300 K": -4, "600 K": -7, "900 K": -8}, "undoped_seebeck_coefficient_with_scattering_by_density_of_states_microvolt_per_K": {"300 K": -2, "600 K": -6, "900 K": -10}, "undoped_seebeck_coefficient_by_axis_microvolt_per_K": {"a": {"300 K": 4, "600 K": 5, "900 K": 5}, "b": {"300 K": -14, "600 K": -25, "900 K": -29}, "c": {"300 K": 5, "600 K": 9, "900 K": 13}}, "undoped_conductivity_over_relaxation_time_1e18_per_ohm_m_s": {"300 K": 92, "600 K": 92, "900 K": 93}, "undoped_conductivity_over_relaxation_time_by_axis_1e18_per_ohm_m_s": {"a": {"300 K": 59, "600 K": 59, "900 K": 59}, "b": {"300 K": 130, "600 K": 130, "900 K": 130}, "c": {"300 K": 90, "600 K": 90, "900 K": 91}}, "undoped_carriers_of_each_sign_per_cm3": {"300 K": 1.2e+21, "600 K": 1.2e+21, "900 K": 1.4e+21}, "fermi_level_above_the_conduction_band_bottom_eV": {"300 K": [0.33, 0.34, 0.34, 0.41], "600 K": [0.33, 0.33, 0.34, 0.41], "900 K": [0.33, 0.34, 0.34, 0.4]}, "conductivity_mass_in_electron_masses": {"300 K": [0.67, 0.67, 0.68, 0.8], "600 K": [0.71, 0.71, 0.72, 0.82], "900 K": [0.78, 0.78, 0.79, 0.88]}, "seebeck_mass_in_electron_masses": {"300 K": [1.1, 1.1, 1.1, 1.1], "600 K": [1.1, 1.1, 1.1, 1.1], "900 K": [1.1, 1.1, 1.1, 1.1]}, "highest_power_factor_over_relaxation_time_1e10_W_per_m_K2_s": {"300 K": 0.17, "600 K": 0.57, "900 K": 0.92}, "doping_at_that_power_factor_per_cm3": {"300 K": 1e+21, "600 K": 1e+21, "900 K": 1e+21}, "seebeck_coefficient_at_that_power_factor_microvolt_per_K": {"300 K": -4, "600 K": -8, "900 K": -10}, "overlap_of_these_bands_eV": 0.71}, "structure": {"cell": {"a": 6.08, "b": 3.568, "c": 6.877}, "sites": [["Ta", "4c", 0.0206, 0.25, 0.1769], ["Fe", "4c", 0.141, 0.25, 0.5636], ["P", "4c", 0.278, 0.25, 0.8817]], "relaxed_in": "r²SCAN", "starting_structure": "a calculated one from the Materials Project"}, "ground_state": {"method": "r²SCAN", "program": "dft", "energy_above_hull_meV_per_atom": 0, "magnetic_order": "none"}, "notes_on_the_results": {"notes": ["The bands are r²SCAN's, corrected by a fit to HSE06's own levels at 66 k-points. Near the edges the fit misses a point that is left out of it by about 26 meV, on average.", "The bands have an overlap of 0.71 eV, against an overlap of 0.49 eV in r²SCAN with spin–orbit coupling. A narrow gap or an overlap can change much with the method, and these results with it. HSE06 was made self-consistent on a thin k-mesh, which can widen a narrow gap by about 0.05 eV.", "Within 0.3 eV of their bottom, the conduction bands have minima at a point near k = (0.28, 0, 0.43) (4 valleys) and at a point near k = (0.28, 0, 0) (2 valleys, 0.19 eV higher). Here k is in the reciprocal axes of the conventional cell. Valleys with a barrier of under 15 meV between them count as one.", "If the real crystal has a gap, even HSE06 may leave it too narrow or closed, since the structure was relaxed without one, which can move the bonds that set it.", "The undoped crystal's own electrons and holes change the coefficient by 10 μV/K or more up to 10²¹ per cm³ at 300 K, up to 10²¹ at 600 K and up to 10²¹ at 900 K, and the second set's often at heavier doping and lower temperature too. Those values hang on the overlap, and on giving electrons and holes the same relaxation time.", "The undoped values hang on the overlap, and the coefficient above all on the assumption that electrons and holes have the same relaxation time.", "The highest power factor is sought among the dopings of 10¹⁷ to 10²¹ per cm³ that give the coefficient the carriers' own sign, and leave the Fermi level within 0.5 eV of the overlap. At 300, 600 and 900 K it is still rising at one of those limits. At 300, 600 and 900 K its coefficient is under 100 μV/K in size, so the carriers' own conduction of heat would leave a poor thermoelectric."]}, "run_times": {"this_property": ["r²SCAN+SOC single point with band energies, 14 runs (12 atoms, 360 k-points): from 20 s (bands at 12 k-points) to 41 s (bands at 86 k-points) on 16 vCPUs (AMD EPYC), summing to 7.6 min.", "Gaussian-process model of a hybrid's correction to the bands, 5 runs: 2 to 3 s each on 4 vCPUs (Intel Xeon), summing to 14 s.", "HSE06+SOC single point with band energies, 5 runs (12 atoms, 45 k-points, light settings): from 6.9 min (bands at 9 k-points) to 10 min (bands at 12 k-points) on 16 vCPUs (AMD EPYC), summing to 43 min.", "BoltzTraP2, band interpolation and Boltzmann transport (12 atoms, 14 bands, 774 irreducible k-points): 27 s on 4 vCPUs (Intel Xeon).", "BoltzTraP2, band interpolation and search for valleys (12 atoms, 14 bands, 774 irreducible k-points): 21 s on 4 vCPUs (Intel Xeon).", "Together these used 14 vCPU-hours."]}}